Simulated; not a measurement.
{"material": "Tl(0001) on AlN(10−10) (wurtzite structure)", "family": "metal films on covalent crystals", "design": {"metal": "Tl(0001)", "substrate": "AlN(10-10)"}, "interface": "Tl(0001) on AlN(10−10) (wurtzite structure)", "metal_structure": "hcp", "model": "A clean film on a clean face, at 0 K. It is strained to a common cell with at least six of its atoms to a layer, and never to a smaller one or a multiple of that, even where the two lattices match, so it usually meets the face at many different sites. The work of adhesion is the work to part them, or twice the metal's surface energy if that is less. The contact angle follows from it by the Young–Dupré equation.", "method": "r²SCAN+rVV10 with PAW at 450 eV, in the DFT code. The learned potential PET-MAD searched for the face's reconstruction and the film's placing, and DFT relaxed the lowest that it found, with the ceramic's lower half held and the film's outer layers rigid. There is no dipole correction. Each material's crystal and surface energy, and an insulator's band edges, were calculated once beforehand, and aren't among this design's timed runs.", "check_against_measurements": {"summary": "This method failed its check. The work of adhesion was compared with published wetting, mostly read at second hand. Nearly all is of liquid drops, whose works were divided by 0.78, the median ratio of the liquids' measured tensions to the calculated surface energies. On 27 pairs, changes were 0.65 J/m² off, where 0.45 was allowed and predicting none gives 0.61, and the values were 0.7 J/m² too high on average, perhaps because the measured faces were oxidised. Changes of metal on one crystal were 0.44 off, against 0.70, and changes of crystal 0.92, against 0.36. The angle was not scored, and the height and the barrier are unchecked. Only six of the listed crystals were compared, and no film of Sb, Bi or a compound.", "properties": {}}, "work_of_adhesion_J_per_m2": 0.94, "work_to_part_J_per_m2": 0.94, "work_to_part_before_sides_relax_J_per_m2": 1.17, "work_to_part_by_PET_MAD_J_per_m2": 0.67, "given_back_as_sides_relax_J_per_m2": {"film": 0.07, "ceramic": 0.16}, "contact_angle_degrees": 0, "metal_surface_energy_J_per_m2": 0.47, "ceramic_surface_energy_mean_of_both_faces_J_per_m2": 2.61, "first_layer_above_highest_ceramic_atom_angstrom": 2.56, "first_layer_to_nearest_ceramic_atom": {"Tl–Al": {"least_angstrom": 2.92, "mean_angstrom": 3.12, "film_atoms": 9, "film_atoms_near_the_least": 6, "near_means_within_angstrom": 0.35}, "Tl–N": {"least_angstrom": 2.5, "mean_angstrom": 3.02, "film_atoms": 9, "film_atoms_near_the_least": 5, "near_means_within_angstrom": 0.35}}, "in_the_top_angstrom_of_a_cell_of_the_bare_face": "2 N and 2 Al", "area_angstrom2": 92.6, "film_principal_strains": [0.0471, -0.0682], "angle_as_laid_between_film_shortest_in_plane_bond_and_face_shortest_repeat_degrees": 17.8, "k_mesh": [3, 3, 1], "electron_barrier_with_HSE06_edges_eV": 2.9, "ceramic_HSE06_gap_on_its_mesh_eV": 5.63, "barrier_range_over_the_middle_atoms_eV": 0.43, "barrier_definition": "The bulk's HSE06 conduction edge, lined up on the electrostatic potential at the slab's middle atoms, less the slab's r²SCAN+rVV10 Fermi level. The range is the span of those atoms' line-ups. That span is between single sites of a thin, relaxed slab, and isn't the mean's error. In 173 test designs the innermost atoms alone moved the mean by at most about 0.25 eV.", "bulk_HSE06_and_r2SCAN_edges_seconds_on_16_CPUs": 20, "structure_relaxed_by_PET_MAD": {"cell_angstrom": [[-9.309, 0.0, 0.0], [-3.103, -9.945, 0.0], [0.0, 0.0, 31.052]], "elements": ["Al", "Al", "Al", "Al", "Al", "Al", "N", "N", "N", "N", "N", "N", "Al", "Al", "Al", "Al", "Al", "Al", "N", "N", "N", "N", "N", "N", "Al", "Al", "Al", "Al", "Al", "Al", "N", "N", "N", "N", "N", "N", "Al", "Al", "Al", "Al", "Al", "Al", "N", "N", "N", "N", "N", "N", "Al", "Al", "Al", "Al", "Al", "Al", "N", "N", "N", "N", "N", "N", "Al", "Al", "Al", "Al", "Al", "Al", "N", "N", "N", "N", "N", "N", "Al", "Al", "Al", "Al", "Al", "Al", "N", "N", "N", "N", "N", "N", "Al", "Al", "Al", "Al", "Al", "Al", "N", "N", "N", "N", "N", "N", "Tl", "Tl", "Tl", "Tl", "Tl", "Tl", "Tl", "Tl", "Tl", "Tl", "Tl", "Tl", "Tl", "Tl", "Tl", "Tl", "Tl", "Tl", "Tl", "Tl", "Tl", "Tl", "Tl", "Tl", "Tl", "Tl", "Tl", "Tl", "Tl", "Tl", "Tl", "Tl", "Tl", "Tl", "Tl", "Tl"], "positions_angstrom": [[-3.103, -9.819, 5.695], [-9.308, -9.819, 5.695], [-9.308, -4.846, 5.695], [-6.206, -9.819, 5.695], [-6.206, -4.846, 5.695], [-3.103, -4.846, 5.695], [-9.309, -3.097, 5.5], [-6.206, -3.097, 5.5], [-9.309, -8.07, 5.5], [-3.103, -3.097, 5.5], [-6.206, -8.07, 5.5], [-3.103, -8.07, 5.5], [-7.757, -2.513, 6.265], [-4.654, -2.513, 6.265], [-7.757, -7.486, 6.265], [-1.551, -2.513, 6.265], [-4.654, -7.486, 6.265], [-10.86, -7.486, 6.265], [-7.757, -0.614, 6.333], [-4.654, -0.614, 6.333], [-7.757, -5.587, 6.333], [-1.551, -0.614, 6.333], [-4.654, -5.587, 6.333], [-10.86, -5.587, 6.333], [-10.86, -9.93, 8.169], [-7.757, -9.93, 8.169], [-7.757, -4.957, 8.169], [-4.654, -9.93, 8.169], [-4.654, -4.957, 8.169], [-1.551, -4.957, 8.169], [-7.757, -3.071, 8.143], [-4.654, -3.071, 8.143], [-7.757, -8.044, 8.143], [-1.552, -3.071, 8.143], [-4.654, -8.044, 8.143], [-10.86, -8.044, 8.143], [-9.309, -2.49, 9.022], [-6.206, -2.49, 9.022], [-9.309, -7.462, 9.022], [-3.103, -2.49, 9.022], [-6.206, -7.462, 9.022], [-3.103, -7.462, 9.022], [-9.309, -0.592, 9.022], [-6.206, -0.592, 9.022], [-9.309, -5.565, 9.022], [-3.103, -0.592, 9.022], [-6.206, -5.565, 9.022], [-3.103, -5.565, 9.022], [-9.305, -0.002, 10.826], [-6.204, -0.0, 10.827], [-9.307, -4.975, 10.83], [-3.103, 0.001, 10.825], [-6.211, -4.974, 10.826], [-3.105, -4.973, 10.82], [-9.309, -3.075, 10.837], [-6.202, -3.075, 10.834], [-9.306, -8.048, 10.834], [-3.106, -3.076, 10.833], [-6.205, -8.047, 10.836], [-3.1, -8.05, 10.836], [-7.751, -2.476, 11.687], [-4.653, -2.473, 11.698], [-7.757, -7.444, 11.696], [-1.558, -2.475, 11.686], [-4.653, -7.446, 11.692], [-10.856, -7.451, 11.691], [-7.753, -0.585, 11.727], [-4.653, -0.583, 11.723], [-7.759, -5.556, 11.734], [-1.549, -0.587, 11.715], [-4.655, -5.556, 11.707], [-10.864, -5.56, 11.716], [-7.752, -0.012, 13.558], [-4.649, -0.006, 13.542], [-7.751, -4.988, 13.574], [-1.541, -0.01, 13.533], [-4.656, -4.98, 13.521], [-10.883, -4.985, 13.532], [-7.752, -3.096, 13.522], [-4.65, -3.082, 13.535], [-7.763, -8.055, 13.537], [-1.566, -3.088, 13.531], [-4.646, -8.062, 13.53], [-10.846, -8.063, 13.534], [-9.308, -2.403, 14.208], [-6.206, -2.43, 14.297], [-9.308, -7.361, 14.287], [-3.106, -2.395, 14.307], [-6.203, -7.376, 14.278], [-3.092, -7.38, 14.271], [-9.306, -0.607, 14.359], [-6.196, -0.611, 14.37], [-9.33, -5.553, 14.377], [-3.094, -0.578, 14.365], [-6.187, -5.573, 14.372], [-3.119, -5.573, 14.365], [-3.54, -2.5, 17.296], [-9.4, -1.128, 16.998], [-6.01, -0.143, 16.802], [-4.572, -5.644, 16.695], [-10.183, -4.638, 16.698], [-6.975, -3.395, 17.121], [-5.772, -9.314, 16.668], [-11.461, -7.873, 17.205], [-7.929, -6.921, 17.235], [-5.12, -3.179, 20.024], [-1.625, -2.094, 20.016], [-7.502, -0.94, 19.921], [-6.097, -6.494, 19.981], [-2.668, -5.369, 19.88], [-8.508, -4.281, 19.917], [-7.167, -9.823, 19.862], [-3.768, -8.712, 19.937], [-9.61, -7.597, 20.031], [-3.007, -3.252, 22.794], [-8.868, -2.147, 22.794], [-5.42, -1.042, 22.794], [-4.041, -6.567, 22.794], [-9.902, -5.462, 22.794], [-6.455, -4.357, 22.794], [-5.076, -9.882, 22.794], [-10.937, -8.777, 22.794], [-7.489, -7.672, 22.794], [-4.961, -2.884, 25.552], [-1.513, -1.779, 25.552], [-7.374, -0.674, 25.552], [-5.995, -6.199, 25.552], [-2.547, -5.094, 25.552], [-8.408, -3.989, 25.552], [-7.029, -9.514, 25.552], [-3.582, -8.409, 25.552], [-9.443, -7.304, 25.552]]}, "structure_relaxed_by_DFT": {"cell_angstrom": [[-9.309, 0.0, 0.0], [-3.103, -9.945, 0.0], [0.0, 0.0, 31.052]], "elements": ["Al", "Al", "Al", "Al", "Al", "Al", "N", "N", "N", "N", "N", "N", "Al", "Al", "Al", "Al", "Al", "Al", "N", "N", "N", "N", "N", "N", "Al", "Al", "Al", "Al", "Al", "Al", "N", "N", "N", "N", "N", "N", "Al", "Al", "Al", "Al", "Al", "Al", "N", "N", "N", "N", "N", "N", "Al", "Al", "Al", "Al", "Al", "Al", "N", "N", "N", "N", "N", "N", "Al", "Al", "Al", "Al", "Al", "Al", "N", "N", "N", "N", "N", "N", "Al", "Al", "Al", "Al", "Al", "Al", "N", "N", "N", "N", "N", "N", "Al", "Al", "Al", "Al", "Al", "Al", "N", "N", "N", "N", "N", "N", "Tl", "Tl", "Tl", "Tl", "Tl", "Tl", "Tl", "Tl", "Tl", "Tl", "Tl", "Tl", "Tl", "Tl", "Tl", "Tl", "Tl", "Tl", "Tl", "Tl", "Tl", "Tl", "Tl", "Tl", "Tl", "Tl", "Tl", "Tl", "Tl", "Tl", "Tl", "Tl", "Tl", "Tl", "Tl", "Tl"], "positions_angstrom": [[-3.103, -9.819, 5.695], [-9.308, -9.819, 5.695], [-9.308, -4.846, 5.695], [-6.206, -9.819, 5.695], [-6.206, -4.846, 5.695], [-3.103, -4.846, 5.695], [-9.309, -3.097, 5.5], [-6.206, -3.097, 5.5], [-9.309, -8.07, 5.5], [-3.103, -3.097, 5.5], [-6.206, -8.07, 5.5], [-3.103, -8.07, 5.5], [-7.757, -2.513, 6.265], [-4.654, -2.513, 6.265], [-7.757, -7.486, 6.265], [-1.551, -2.513, 6.265], [-4.654, -7.486, 6.265], [-10.86, -7.486, 6.265], [-7.757, -0.614, 6.333], [-4.654, -0.614, 6.333], [-7.757, -5.587, 6.333], [-1.551, -0.614, 6.333], [-4.654, -5.587, 6.333], [-10.86, -5.587, 6.333], [-10.86, -9.93, 8.169], [-7.757, -9.93, 8.169], [-7.757, -4.957, 8.169], [-4.654, -9.93, 8.169], [-4.654, -4.957, 8.169], [-1.551, -4.957, 8.169], [-7.757, -3.071, 8.143], [-4.654, -3.071, 8.143], [-7.757, -8.044, 8.143], [-1.552, -3.071, 8.143], [-4.654, -8.044, 8.143], [-10.86, -8.044, 8.143], [-9.309, -2.49, 9.022], [-6.206, -2.49, 9.022], [-9.309, -7.462, 9.022], [-3.103, -2.49, 9.022], [-6.206, -7.462, 9.022], [-3.103, -7.462, 9.022], [-9.309, -0.592, 9.022], [-6.206, -0.592, 9.022], [-9.309, -5.565, 9.022], [-3.103, -0.592, 9.022], [-6.206, -5.565, 9.022], [-3.103, -5.565, 9.022], [-9.307, -0.004, 10.833], [-6.206, -0.003, 10.834], [-9.309, -4.977, 10.836], [-3.104, -0.002, 10.832], [-6.212, -4.976, 10.833], [-3.107, -4.976, 10.829], [-9.312, -3.077, 10.829], [-6.207, -3.076, 10.828], [-9.309, -8.05, 10.83], [-3.108, -3.077, 10.828], [-6.208, -8.049, 10.831], [-3.104, -8.051, 10.829], [-7.758, -2.484, 11.704], [-4.658, -2.481, 11.711], [-7.758, -7.453, 11.711], [-1.558, -2.483, 11.702], [-4.656, -7.453, 11.707], [-10.861, -7.458, 11.704], [-7.756, -0.591, 11.717], [-4.654, -0.589, 11.714], [-7.761, -5.564, 11.72], [-1.552, -0.594, 11.706], [-4.659, -5.562, 11.701], [-10.866, -5.567, 11.706], [-7.759, -0.029, 13.558], [-4.65, -0.02, 13.547], [-7.754, -5.004, 13.572], [-1.545, -0.029, 13.537], [-4.666, -4.993, 13.532], [-10.885, -5.002, 13.538], [-7.758, -3.108, 13.514], [-4.658, -3.093, 13.53], [-7.765, -8.067, 13.531], [-1.568, -3.104, 13.517], [-4.651, -8.078, 13.519], [-10.859, -8.077, 13.526], [-9.314, -2.456, 14.283], [-6.214, -2.451, 14.323], [-9.317, -7.391, 14.308], [-3.107, -2.429, 14.324], [-6.203, -7.405, 14.327], [-3.103, -7.4, 14.302], [-9.31, -0.643, 14.341], [-6.2, -0.629, 14.352], [-9.33, -5.581, 14.36], [-3.096, -0.608, 14.356], [-6.197, -5.595, 14.362], [-3.125, -5.592, 14.344], [-3.511, -2.476, 17.213], [-9.35, -1.033, 16.917], [-6.007, -0.177, 16.801], [-4.521, -5.683, 16.751], [-10.177, -4.552, 16.719], [-6.982, -3.492, 17.016], [-5.781, -9.309, 16.64], [-11.384, -7.818, 17.111], [-7.896, -6.844, 17.132], [-5.11, -3.185, 19.862], [-1.596, -2.062, 19.857], [-7.477, -0.94, 19.787], [-6.042, -6.472, 19.863], [-2.602, -5.322, 19.669], [-8.491, -4.276, 19.798], [-7.149, -9.803, 19.715], [-3.739, -8.691, 19.76], [-9.576, -7.615, 19.862], [-3.017, -3.247, 22.562], [-8.878, -2.142, 22.562], [-5.43, -1.037, 22.562], [-4.051, -6.562, 22.562], [-9.912, -5.457, 22.562], [-6.465, -4.352, 22.562], [-5.086, -9.877, 22.562], [-10.947, -8.772, 22.562], [-7.499, -7.667, 22.562], [-4.971, -2.879, 25.32], [-1.523, -1.774, 25.32], [-7.384, -0.669, 25.32], [-6.005, -6.194, 25.32], [-2.557, -5.089, 25.32], [-8.418, -3.984, 25.32], [-7.039, -9.509, 25.32], [-3.592, -8.404, 25.32], [-9.453, -7.299, 25.32]]}, "run_times": ["search of a film's placings with PET-MAD (132 atoms): 62 s on 16 vCPUs (AMD EPYC).", "r²SCAN+rVV10 relaxation of a slab, 5 runs (36 to 132 atoms): 70 to 293 s each on 16 vCPUs (AMD EPYC, Intel Xeon).", "r²SCAN+rVV10 levels of a slab (132 atoms): 53 s on 16 vCPUs (AMD EPYC)."]}